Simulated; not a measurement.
{"formula": "C12H14Cl8N2Sb2", "space_group": "P-1", "property": "electric field gradients and quadrupole couplings", "method": {"name": "r²SCAN+rVV10", "program": "dft", "known_error": "In our tests on 74 crystals, 83 quadrupole couplings of various elements lay typically 10% from the measured ones, and within 25% four times in five, though small ones can be far off."}, "notes": ["The gradients are for atoms at rest. Vzz is the tensor's principal value of largest size. A coupling is the size of eQVzz/h, for the isotope's tabulated quadrupole moment Q (Stone, IAEA, INDC(NDS)-0833, 2021). A site's number counts its element's sites in the structure's order.", "Spin–orbit coupling is left out, which can move the gradients at and beside Sb. In our tests it moved some heavy elements' by next to nothing, and Bi's in Bi₂Se₃ by over half.", "Our tests had no ²H, and no ¹⁴N in a molecule. Where water or a CH₃, NH₃ or NH₄ group turns, a measured coupling is an average, and can be far smaller."], "caution": "The crystal's structure or ground state is in some doubt; see the notes after the results.", "values": {"sites": {"N": {"Vzz_1e21_V_per_m2": -1.79, "asymmetry": 0.07, "isotope": "14N", "quadrupole_coupling_size_MHz": 0.883, "highest_NQR_line_MHz": 0.678}, "H1": {"Vzz_1e21_V_per_m2": 2.65, "asymmetry": 0.07, "isotope": "2H", "quadrupole_coupling_size_MHz": 0.183, "highest_NQR_line_MHz": 0.141}, "H2": {"Vzz_1e21_V_per_m2": 2.79, "asymmetry": 0.1, "isotope": "2H", "quadrupole_coupling_size_MHz": 0.193, "highest_NQR_line_MHz": 0.149}, "H3": {"Vzz_1e21_V_per_m2": 2.72, "asymmetry": 0.1, "isotope": "2H", "quadrupole_coupling_size_MHz": 0.188, "highest_NQR_line_MHz": 0.146}, "H4": {"Vzz_1e21_V_per_m2": 2.72, "asymmetry": 0.09, "isotope": "2H", "quadrupole_coupling_size_MHz": 0.188, "highest_NQR_line_MHz": 0.145}, "H5": {"Vzz_1e21_V_per_m2": 2.78, "asymmetry": 0.08, "isotope": "2H", "quadrupole_coupling_size_MHz": 0.192, "highest_NQR_line_MHz": 0.148}, "H6": {"Vzz_1e21_V_per_m2": 2.68, "asymmetry": 0.09, "isotope": "2H", "quadrupole_coupling_size_MHz": 0.185, "highest_NQR_line_MHz": 0.143}, "H7": {"Vzz_1e21_V_per_m2": 2.74, "asymmetry": 0.08, "isotope": "2H", "quadrupole_coupling_size_MHz": 0.189, "highest_NQR_line_MHz": 0.146}, "Sb": {"Vzz_1e21_V_per_m2": -14.2, "asymmetry": 0.16, "isotope": "121Sb", "quadrupole_coupling_size_MHz": 187, "highest_NQR_line_MHz": 55.8}, "C1": {"Vzz_1e21_V_per_m2": 3.57, "asymmetry": 0.33}, "C2": {"Vzz_1e21_V_per_m2": 4.34, "asymmetry": 0.03}, "C3": {"Vzz_1e21_V_per_m2": -3.34, "asymmetry": 0.6}, "C4": {"Vzz_1e21_V_per_m2": 3.11, "asymmetry": 0.2}, "C5": {"Vzz_1e21_V_per_m2": -3.45, "asymmetry": 0.63}, "C6": {"Vzz_1e21_V_per_m2": 3.27, "asymmetry": 0.27}, "Cl1": {"Vzz_1e21_V_per_m2": 21.2, "asymmetry": 0.01, "Vzz_axis": "along a (towards a neighbouring Sb)", "isotope": "35Cl", "quadrupole_coupling_size_MHz": 42.0, "highest_NQR_line_MHz": 21.0}, "Cl2": {"Vzz_1e21_V_per_m2": 14.1, "asymmetry": 0.09, "Vzz_axis": "towards a neighbouring Sb", "isotope": "35Cl", "quadrupole_coupling_size_MHz": 27.8, "highest_NQR_line_MHz": 13.9}, "Cl3": {"Vzz_1e21_V_per_m2": -7.14, "asymmetry": 0.2, "Vzz_axis": "at 34° to the line to its nearest atom, an H", "isotope": "35Cl", "quadrupole_coupling_size_MHz": 14.1, "highest_NQR_line_MHz": 7.1}, "Cl4": {"Vzz_1e21_V_per_m2": 15.1, "asymmetry": 0.08, "Vzz_axis": "towards a neighbouring Sb", "isotope": "35Cl", "quadrupole_coupling_size_MHz": 29.9, "highest_NQR_line_MHz": 15.0}}}, "structure": {"cell": {"a": 5.656, "b": 9.294, "c": 11.575, "alpha": 66.43, "beta": 91.19, "gamma": 78.07}, "sites": [["N", "2i", 0.0178, 0.1679, 0.1704], ["H", "2i", -0.1323, 0.3476, -0.0083], ["H", "2i", 0.0002, 0.8444, 0.0061], ["H", "2i", 0.1917, 0.2771, 0.011], ["H", "2i", 0.2074, 0.9761, 0.8426], ["H", "2i", 0.2328, 0.0989, 0.6137], ["H", "2i", 0.2366, 0.3083, 0.1964], ["H", "2i", 0.2311, 0.1994, 0.4263], ["Sb", "2i", 0.477, 0.4086, 0.6893], ["C", "2i", 0.0006, 0.0366, 0.4304], ["C", "2i", 0.0202, 0.2421, 0.0323], ["C", "2i", 0.114, 0.9426, 0.778], ["C", "2i", 0.1258, 0.0094, 0.6493], ["C", "2i", 0.1366, 0.2175, 0.2439], ["C", "2i", 0.1305, 0.1544, 0.373], ["Cl", "2i", 0.0935, 0.5964, 0.3003], ["Cl", "2i", 0.4287, 0.5296, 0.8476], ["Cl", "2i", 0.4318, 0.7213, 0.4895], ["Cl", "2i", 0.438, 0.8691, 0.1413]], "relaxed_in": "r²SCAN+rVV10", "starting_structure": "a measured one from the Crystallography Open Database"}, "ground_state": {"method": "r²SCAN+rVV10", "program": "dft", "energy_above_hull_meV_per_atom": 141, "magnetic_order": "none"}, "notes_on_the_results": {"notes": ["By Löwdin's projections, Cl1's p orbital along the axis of Vzz holds 1.55 electrons, and the two across it 1.95 each on average; Cl2's p orbital along the axis of Vzz holds 1.64 electrons, and the two across it 1.93 each on average; Cl4's p orbital along the axis of Vzz holds 1.63 electrons, and the two across it 1.94 each on average. These counts move charge from anions to cations, so they compare only between sites with like neighbours, and to about 0.03 electron. In our tests such counts followed large changes of a gradient, but not always those of about 10%.", "The remaining notes are on the crystal's structure and ground state.", "In our tests on crystals of molecules, so narrow a gap in r²SCAN+rVV10 was typically 25 to 40% narrower than HSE06's, which may itself be too narrow."]}, "run_times": {"this_property": ["r²SCAN+rVV10 single point with electric field gradients (38 atoms, 80 k-points): 25 s on 16 vCPUs (Intel Xeon).", "r²SCAN+rVV10 single point (38 atoms, 80 k-points): 15 s on 16 vCPUs (AMD EPYC).", "Together these used 11 vCPU-minutes."]}}